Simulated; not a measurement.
{"formula": "YScO2S", "space_group": "P4mm", "property": "lattice thermal conductivity", "of": {"temperature_K": 300}, "method": {"name": "the phonons' Boltzmann equation with three-phonon, four-phonon and isotope scattering, and wave-like tunnelling between branches, on forces from r²SCAN", "program": "The DFT code, phono3py 4.13 and FourPhonon 1.3, with our own scripts for the force constants", "known_error": "In our test of r²SCAN near 300 K on 44 crystals that are bonded in three dimensions, it lay typically 13% above single crystals' measured values and 50% above polycrystals', and one in ten was off by a factor of 2."}, "notes": ["The conductivity is a mean over directions, for the perfect lattice as it is at 0 K, whether or not that survives to this temperature.", "The force constants were fitted to the forces in 138 randomly displaced supercells, with Born charges found by perturbation theory with r²SCAN.", "The strongest bonds set the cubic forces' share, which says little of a loosely held atom.", "The carriers' medians are weighted by the heat that each mode carries, and that of the free path needn't be the product of the other two. These medians follow whichever modes still carry the heat, so more scattering can raise them.", "Branches are counted from the lowest at each wavevector.", "The phonons' mesh has 2,475 wavevectors, and a listed mode's share of the heat is that of all its equivalent wavevectors together. The modes nearest Γ also stand for the longer waves that the mesh misses, so their shares, and those of the lowest frequencies, depend on the mesh.", "Tunnelling between branches is in the conductivity, and is left out of the shares of the heat and of the medians.", "The grains' walls are taken to scatter every phonon. The values by axis within one grain include tunnelling.", "The crystal is taken as perfectly ordered, and any mixing of its elements on one kind of site, as in a solid solution, would usually lower the conductivity, and greatly if their masses differ widely.", "Wavevectors q are in the reciprocal axes of the conventional cell.", "The remaining notes are on the crystal's structure and ground state.", "The gap in r²SCAN is typically 20 to 30% too narrow, by our tests."], "caution": "Some of these results are doubtful; see the notes after them.", "structure": {"cell": {"a": 3.82, "c": 5.832}, "sites": [["Y", "1a", 0, 0, 0], ["Sc", "1b", 0.5, 0.5, 0.3408], ["O", "2c", 0.5, 0, 0.2156], ["S", "1b", 0.5, 0.5, 0.7695]], "relaxed_in": "r²SCAN", "starting_structure": "a calculated one from the Open Quantum Materials Database"}, "values": {"conductivity_W_per_m_K": 14, "conductivity_by_axis_W_per_m_K": {"a": 16, "b": 16, "c": 10}, "isotopically_pure_conductivity_W_per_m_K": 14, "conductivity_in_100_nm_grains_W_per_m_K": 8.6, "conductivity_by_axis_within_one_100_nm_grain_W_per_m_K": {"a": 11, "b": 11, "c": 4.5}, "frequency_below_which_heat_is_carried_in_100_nm_grains_cm-1": {"50%": 100, "90%": 343}, "percent_of_heat_by_the_lowest_three_branches_in_100_nm_grains": 74, "lattice_thermal_diffusivity_mm2_per_s": 7.3, "isochoric_heat_capacity_MJ_per_m3_K": 1.98, "heat_carriers": {"median_free_path_nm": 53, "median_speed_km_per_s": 3.4, "median_lifetime_ps": 14, "percent_of_heat_capacity_that_carries_half_the_heat": 1.8}, "frequency_below_which_heat_is_carried_cm-1": {"50%": 77, "90%": 260}, "percent_of_heat_by_frequency_cm-1": {"0 to 50": 30, "50 to 100": 37, "100 to 150": 17, "150 to 200": 3, "200 to 250": 2, "250 to 300": 3, "300 to 350": 2, "350 to 400": 2, "over 400": 4}, "percent_of_heat_by_branch": {"1": 36, "2": 28, "3": 20, "4": 2, "5": 1, "6": 1, "7 to 15": 12}, "modes_that_carry_the_most_heat": [{"branch": 1, "at": "q = (1/15, 0, 1/11)", "equivalent_wavevectors": 8, "frequency_cm-1": 28, "speed_km_per_s": 4.1, "lifetime_ps": 120, "percent_of_heat": 3.5}, {"branch": 3, "at": "q = (1/15, 0, 1/11)", "equivalent_wavevectors": 8, "frequency_cm-1": 47, "speed_km_per_s": 6.3, "lifetime_ps": 37, "percent_of_heat": 2.6}, {"branch": 3, "at": "q = (1/15, 0, 0)", "equivalent_wavevectors": 4, "frequency_cm-1": 42, "speed_km_per_s": 7.1, "lifetime_ps": 39, "percent_of_heat": 2.1}, {"branch": 1, "at": "q = (1/15, 0, 0)", "equivalent_wavevectors": 4, "frequency_cm-1": 13, "speed_km_per_s": 2.5, "lifetime_ps": 300, "percent_of_heat": 2.0}, {"branch": 1, "at": "q = (1/15, 1/15, 1/11)", "equivalent_wavevectors": 8, "frequency_cm-1": 31, "speed_km_per_s": 4.2, "lifetime_ps": 71, "percent_of_heat": 1.9}, {"branch": 3, "at": "q = (0, 0, 1/11)", "equivalent_wavevectors": 2, "frequency_cm-1": 33, "speed_km_per_s": 6.3, "lifetime_ps": 100, "percent_of_heat": 1.9}, {"branch": 2, "at": "q = (1/15, 0, 1/11)", "equivalent_wavevectors": 8, "frequency_cm-1": 29, "speed_km_per_s": 4.2, "lifetime_ps": 43, "percent_of_heat": 1.4}, {"branch": 2, "at": "q = (1/15, 1/15, 1/11)", "equivalent_wavevectors": 8, "frequency_cm-1": 38, "speed_km_per_s": 4.1, "lifetime_ps": 46, "percent_of_heat": 1.2}], "heat_capacity_weighted_anharmonic_linewidth_percent_of_frequency": 1.3, "cubic_forces_at_classical_thermal_displacements_percent_of_harmonic": 14, "four_phonon_percent_of_heat_carrying_phonons_scattering": 8, "tunnelling_percent_of_conductivity": 1}, "ground_state": {"method": "r²SCAN", "program": "dft", "energy_above_hull_meV_per_atom": 38, "magnetic_order": "none"}, "notes_on_the_results": {"notes": ["The conductivity would be 9% higher without four-phonon scattering, and 2% lower in the relaxation-time approximation.", "Our own correction for the longest sound waves, which phono3py's mesh samples poorly, gives 9% of the conductivity.", "By the fitted force constants, the lowest optical mode at Γ is 142 cm⁻¹, moving the atoms mostly perpendicular to c, with 83% of its kinetic energy on S and 12% on Y; and the lowest mode of the waves that double the cell, at Z, is 39 cm⁻¹, moving the atoms mostly perpendicular to c, with 52% of its kinetic energy on Y, 20% on Sc, 17% on O and 12% on S. Under 40 cm⁻¹ the fit can be off by tens of cm⁻¹, and can hide a weak instability. A mode can be low because its atoms are heavy, so these shares needn't show which atom is held most loosely.", "A separate calculation of its harmonic spectrum, by frozen waves, found no imaginary mode at its own wavevectors."]}, "run_times": {"this_property": ["Drawing of randomly displaced supercells: 1 s on 4 vCPUs (AMD EPYC).", "r²SCAN single point, 142 runs: from 7 s (20 atoms, 8 k-points) to 25 s (30 atoms, 18 k-points) on 4 vCPUs (AMD EPYC), summing to 29 min.", "r²SCAN DFPT permittivity and Born charges with their ground state (5 atoms, 100 k-points, further k-points of its own for the field's response): 19 s on 4 vCPUs (AMD EPYC).", "phono3py and FourPhonon, phonon Boltzmann transport with three-phonon scattering and randomly sampled four-phonon processes, after a fit of force constants to given forces (5 atoms, 2,475 three-phonon q-points): 3.6 min on 16 vCPUs (AMD EPYC).", "Together these used 2.9 vCPU-hours."]}}